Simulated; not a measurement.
{"formula": "LaCoNi", "space_group": "P-6m2", "property": "orbital make-up of the electronic states", "method": {"name": "r²SCAN, with Löwdin's projections of the states", "program": "our DFT code", "known_error": "In our tests on 61 crystals, our DFT code and VASP agreed within 0.05 eV on a centre and 1 point on a share nine times in ten, but another choice of orbitals often changes a share by 10 to 60% of itself, and typically moves a centre by 0.1 eV, or by 0.3 for an early metal's d and 0.7 for a metal's p."}, "notes": ["Our DFT code projects the states on free atoms' orbitals, made orthogonal by Löwdin's method, and our own script averages over energy, so counts and shares are approximate.", "A shell's centre is the mean energy of the middle 80% of its filled states, over all its element's atoms, and its marks are the means around their 10% and 90% points. Its count includes its share of the bonds, so a formally empty shell has one too.", "Energies are from the Fermi level, and states are counted down to −12 eV, or −17 for La 5d. A shell may have gaps between its marks, so its centre is a mean and needn't be a level. Weight in a distant band can pull a mark far out, and the centre too.", "Densities of states are of both spins, and are converged to about 5%, except beside narrow peaks and in dips. Those at the Fermi level are averaged over about 0.1 eV, so beside a steep edge they take in its tail.", "The rest of the states lies in shells that aren't named, such as most elements' outer s, or in no orbital, as between the atoms. Most metals' empty p shells aren't projected on, so their neighbours' counts and shares take in part of that weight.", "The d shell of La is wide enough to take in part of the neighbours' states, so its weight in the filled states and at the Fermi level can be too high.", "The f shell of La is empty in the free atom, so its count is mixed in from other states, and its weight in the filled states and at the Fermi level depends much on the projection.", "The remaining notes are on the crystal's structure and ground state.", "r²SCAN puts the magnetic metals Cr, Fe and Co too low in energy beside many of their compounds, so one that has been made can seem unstable, most of all where that element is among its competing phases.", "r²SCAN can give a metal moments that are too large, or that the real one lacks, and can choose the wrong order."], "caution": "The crystal's structure or ground state is in some doubt; see the notes after the results.", "values": {"filled_shells": {"La 5d": {"electrons_per_atom": 2.4, "centre_eV": -2.31, "lower_mark_eV": -4.2, "upper_mark_eV": -0.7}, "La 4f": {"electrons_per_atom": 0.2, "centre_eV": -1.63, "lower_mark_eV": -3.1, "upper_mark_eV": -0.5}, "Co 3d": {"electrons_per_atom": 7.8, "centre_eV": -2.07, "lower_mark_eV": -3.4, "upper_mark_eV": -0.6}, "Ni 3d": {"electrons_per_atom": 8.9, "centre_eV": -1.96, "lower_mark_eV": -3.1, "upper_mark_eV": -0.8}}, "states_at_the_fermi_level_per_eV_per_atom": 0.15, "mean_states_per_eV_per_atom_in_ranges_from_the_fermi_level": {"−1.5 to 0 eV": 1.43, "−0.3 to 0 eV": 0.26, "0 to 0.3 eV": 0.53, "0 to 1.5 eV": 0.95}, "shares_at_the_fermi_level_percent": {"La 5d": 31, "Co 3d": 28, "Ni 3d": 19, "La 4f": 3, "the rest": 19}, "states_at_the_fermi_level_per_eV_per_atom_of_its_element": {"La 5d": 0.14, "La 4f": 0.014, "Co 3d": 0.12, "Ni 3d": 0.083}}, "structure": {"cell": {"a": 4.057, "c": 4.082}, "sites": [["La", "1a", 0, 0, 0], ["Co", "1d", "1/3", "2/3", 0.5], ["Ni", "1f", "2/3", "1/3", 0.5]], "relaxed_in": "r²SCAN", "starting_structure": "a calculated one from the Alexandria database"}, "ground_state": {"method": "r²SCAN", "program": "our DFT code", "energy_above_hull_meV_per_atom": 128, "magnetic_order": "antiferromagnetic"}, "notes_on_the_results": {"notes": ["Within 1.5 eV of the Fermi level the density of states, per eV and atom and averaged over about 0.1 eV, is highest (2.36) at −0.50 eV. It stays above half of that from −1.03 to −0.38 eV. Within 1.5 eV of the Fermi level it is lowest (0.14) at −0.05 eV.", "The remaining notes are on the crystal's structure and ground state.", "Another structure of this formula, one from Alexandria in space group Imma, lies 50 meV per atom below the crystal.", "In its magnetic order, a distortion strains the crystal by up to 1.0% and shifts atoms by up to 0.03 Å, which is averaged out in the structure that is given."]}, "run_times": {"this_property": ["Our DFT code, r²SCAN single point with density of states (6 atoms, 405 k-points, 2,560-point k-mesh for the density of states, spin-polarised): 56 s on 16 vCPUs (Intel Xeon)."]}}